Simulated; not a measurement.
{"fragment": "CH3C(CH2)(CH3)NH2", "formula": "C4H10N", "face": "Cu(111)", "about": "Part of a network of reactions for the thermal atomic layer deposition of Cu on itself. The slab was cut from the crystal at rev-vdW-DF2's lattice (a = 3.608 Å), and is 6.2 Å thick, with its lowest 50% of atoms held. In rev-vdW-DF2's tests of this slab with Cl, CO and an adatom, a finer k-mesh than the energies' moved an energy of adsorption by up to 0.02 eV (1.4%), a wider cell (where the site was the same) by 0.03 eV (2.2%), and more held layers by 0.04 eV (3.0%), where the percentages are of those energies' mean size.", "method": "Plane-wave PAW DFT. rev-vdW-DF2 made the structures and vibrations, from starts that learned potentials proposed, and r²SCAN+rVV10, optB88-vdW and RPBE are single points on those structures. optB88-vdW is close kin to rev-vdW-DF2, so their agreement shows little, and RPBE has no dispersion, so it binds large fragments too weakly. A star marks what is adsorbed. Each fragment is alone in its cell on a clean face, where a film that grows is crowded and rough. Energies are electronic, with no zero-point energy unless they say so. The slab is Cu64, with its lowest 32 atoms held, in a cell of 0.90 nm² by 25 Å, with a dipole correction. Its k-mesh is 2×2 shifted for structures and 4×4 shifted for energies, which are extrapolated from a Gaussian smearing of 0.2 eV. Each energy had a search for lower electronic states. rev-vdW-DF2's also tested for a magnet, and the other methods have spin only where it found one. Free molecules and solids were relaxed in rev-vdW-DF2 too, in cells and meshes of their own, and each method has one cutoff for them and the slab. Atoms count as bonded within 1.22 times the sum of their covalent radii plus 0.1 Å, and hollows of different stacking aren't told apart. Wavenumbers are with the slab held still, so by the reduced mass the stretch of a bond to one of its atoms is too low, by up to about half where that atom is much the lighter.", "search": "The learned potential PET-MAD relaxed 112 starts, which were made by docking it at random sites. It then tried 96 changes to the lowest. Another learned potential relaxed 144 more starts. DFT relaxed 4 of the proposed structures.", "known_errors": ["Against 9 binding energies of H, O and small molecules on Ru, Rh and Ir, derived from measurements, the mean absolute error was 0.33 eV (29% of the mean size) in rev-vdW-DF2, 0.49 (43%) in r²SCAN+rVV10, 0.33 (29%) in optB88-vdW and 0.29 (25%) in RPBE. In rev-vdW-DF2, all of them were too strong. RPBE's error is mostly that of NH₃ and two alkanes, which it binds too weakly or not at all. In rev-vdW-DF2, 7 differences between them of over 0.2 eV (0.61 on average) were 25% off, and 100% had the right sign. So rev-vdW-DF2 missed our pass mark (0.2 eV and 25%, with differences under 50% off and 85% right in sign). Trends between faces are barely tested. No measured case had a halogen, a precursor or a large ligand, or was on Mo or a compound.", "A random 75 early fragments were searched again, about three times as hard and from another seed. In rev-vdW-DF2 that found a state over 0.1 eV lower (3% of a mean formation energy) in 6 of them, by at most 0.8 eV. The larger ones among them had had about 50 to 65 starts on PET-MAD, where later ones have 112."], "formation_energy_eV": {"reaction": "4 CH4(g) + NH3(g) → CH3C(CH2)(CH3)NH2* + 4.5 H2(g)", "rev-vdW-DF2": 2.73, "r²SCAN+rVV10": 2.84, "optB88-vdW": 2.66, "RPBE": 4.54, "range": "1.88 eV, 59% of their mean size (0.18 eV without RPBE)", "signs": "agree"}, "in_rev-vdW-DF2": {"bonded": "C to 1 Cu; N to 1 Cu", "bonds_to_the_slab_Å": {"C1–Cu(s)": [2.02], "N13–Cu(s)": [2.09]}, "own_bonds_Å": {"C1–C4": 1.53, "C4–C5": 1.52, "C4–C9": 1.54, "C4–N13": 1.5}, "bader_charge_e": -0.17, "bader_charges_e": {"C1": -0.2, "C4": 0.32, "C5": 0.01, "C9": 0.02, "N13": -0.96}, "work_function_eV": {"clean": 5.02, "with_it": 3.89}, "d_band_centre_of_the_bonded_atoms_when_clean_eV": -2.44, "largest_move_of_a_slab_atom_Å": 0.18, "wavenumbers_cm-1": "48 66 73 127 176 210 232 291 336 371 405 492 528 548 620 739 874 891 927 969 1002 1019 1064 1099 1136 1203 1298 1343 1362 1392 1396 1424 1438 1448 1569 2847 2914 2923 2958 2971 2991 3010 3016 3306 3376", "structure_Å": "C1 0.00 0.00 2.18; H2 -0.04 -1.03 2.58; H3 -0.99 0.45 2.36; C4 1.06 0.80 2.94; C5 2.37 0.03 3.10; H6 2.81 -0.22 2.11; H7 3.12 0.62 3.65; H8 2.20 -0.91 3.64; C9 0.52 1.15 4.35; H10 -0.40 1.74 4.27; H11 0.29 0.23 4.91; H12 1.26 1.73 4.93; N13 1.35 2.08 2.22; H14 2.16 2.55 2.64; H15 0.56 2.73 2.35; Cu(s) 0.23 -0.20 0.18; Cu(s) 1.56 2.05 0.14"}, "run_times": ["a search for a fragment's poses with the learned potential PET-MAD (79 atoms): 500 s on 16 vCPUs (AMD EPYC).", "relaxations with a learned potential, and not DFT (79 atoms): 22 s on one shared H100.", "rev-vdW-DF2 relaxation of a slab, 5 runs (64 to 79 atoms): 33 to 171 s each on 16 vCPUs (AMD EPYC, Intel Xeon).", "rev-vdW-DF2 single point on a slab, with a search for lower electronic states, 3 runs (64 to 79 atoms): 22 to 346 s each on 16 vCPUs (AMD EPYC).", "r²SCAN+rVV10 single point on a slab, with a search for lower electronic states, 2 runs (64 to 79 atoms): 210 to 240 s each on 16 vCPUs (AMD EPYC).", "optB88-vdW single point on a slab, with a search for lower electronic states, 2 runs (64 to 79 atoms): 70 to 73 s each on 16 vCPUs (Intel Xeon).", "RPBE single point on a slab, with a search for lower electronic states, 2 runs (64 to 79 atoms): 50 to 67 s each on 16 vCPUs (AMD EPYC).", "rev-vdW-DF2 force constants of an adsorbate by finite differences in the DFT code, 3 runs (79 atoms): 529 to 1,027 s each on 16 vCPUs (AMD EPYC, Intel Xeon)."]}